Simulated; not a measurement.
{"material": "amorphous Hf₆₀Zr₄₀ oxide", "nominal_atomic_percent": {"Hf": 20.0, "O": 66.67, "Zr": 13.33}, "how_its_cells_were_made": "The learned potential PET-MAD-S 1.6 cooled 6 melts of about 100 atoms (starting temperature 4000 to 4500 K) at 93 to 280 K/ps, with its pressure corrected to DFT's, to 45% of their starting temperature, and then to 300 K in a few ps. VASP, in r²SCAN+rVV10 without spin, then relaxed each glass's atoms and volume at 0 K. Springs kept the hot anions from pairing. So fast a quench leaves more disorder than a real glass has, and the composition may really crystallise or unmix.", "cell": "Number 5 of 6. One cell's values scatter about the glass's.", "atoms_in_the_cell": {"Hf": 20, "O": 68, "Zr": 14}, "structure": {"method": "A learned potential's quench, last relaxed in r²SCAN+rVV10 by our DFT code.", "cubic_cell_side_angstrom": 10.814, "positions_angstrom": {"Hf": [[1.09, 7.46, 4.6], [10.47, 3.7, 10.26], [6.01, 2.21, 6.89], [10.78, 7.26, 1.57], [8.41, 4.26, 7.57], [2.85, 4.4, 10.56], [3.19, 2.17, 2.58], [4.72, 7.69, 5.05], [7.18, 9.62, 6.09], [3.94, 1.0, 10.23], [7.67, 1.23, 0.81], [4.12, 6.54, 8.05], [8.79, 1.22, 8.54], [9.19, 9.82, 3.24], [4.17, 10.39, 7.46], [6.15, 4.06, 10.08], [1.08, 1.58, 8.27], [8.54, 6.73, 4.79], [6.76, 6.94, 2.07], [8.47, 6.29, 10.12]], "O": [[10.29, 6.3, 3.8], [0.51, 7.21, 6.52], [4.89, 1.37, 8.41], [8.23, 2.11, 6.67], [10.29, 7.35, 10.38], [4.21, 3.96, 3.5], [3.69, 6.08, 0.85], [6.74, 3.01, 0.94], [10.35, 0.55, 3.89], [4.0, 8.33, 6.84], [4.41, 4.82, 9.21], [9.26, 8.63, 5.25], [4.91, 1.25, 2.7], [7.5, 5.3, 3.51], [4.17, 9.74, 9.72], [5.26, 6.42, 3.38], [8.82, 6.37, 1.38], [5.48, 9.32, 4.2], [2.44, 1.01, 0.88], [0.11, 0.59, 6.67], [6.6, 5.59, 0.61], [1.83, 2.73, 4.06], [0.3, 8.68, 3.04], [10.53, 0.3, 9.18], [5.79, 8.41, 1.07], [8.96, 5.5, 6.21], [4.44, 3.1, 5.99], [7.95, 10.77, 4.61], [5.81, 0.34, 6.2], [6.14, 9.49, 7.91], [1.67, 2.61, 6.66], [2.62, 7.3, 9.21], [6.61, 4.22, 6.62], [3.61, 9.5, 1.64], [2.59, 0.42, 8.71], [2.34, 0.36, 3.32], [9.28, 1.94, 10.65], [8.68, 10.16, 7.4], [1.06, 5.28, 10.3], [10.35, 3.99, 1.57], [10.04, 2.88, 8.36], [1.61, 8.36, 0.7], [1.36, 6.14, 2.3], [1.17, 9.42, 5.3], [5.17, 7.45, 9.49], [2.3, 5.36, 7.61], [7.12, 2.67, 8.83], [6.78, 7.59, 5.67], [8.56, 4.31, 10.62], [7.96, 10.72, 9.93], [0.18, 8.66, 8.53], [1.89, 5.33, 4.6], [1.58, 2.85, 9.8], [10.14, 9.79, 1.14], [5.73, 0.33, 0.27], [3.08, 0.29, 6.03], [4.45, 5.79, 5.99], [7.97, 8.22, 9.92], [9.9, 3.5, 4.39], [4.32, 2.92, 0.02], [9.84, 5.41, 8.76], [8.46, 2.17, 2.5], [7.56, 10.45, 2.06], [3.02, 7.52, 3.95], [2.38, 3.9, 1.72], [8.06, 8.05, 3.1], [7.19, 5.39, 8.79], [6.75, 2.69, 4.56]], "Zr": [[8.66, 1.9, 4.55], [9.73, 9.41, 10.02], [10.55, 9.37, 6.7], [0.53, 4.27, 3.34], [6.26, 9.34, 9.86], [1.64, 10.12, 1.78], [1.45, 0.86, 5.11], [2.75, 4.15, 6.04], [3.63, 8.05, 0.08], [0.76, 6.65, 8.56], [5.82, 4.41, 4.74], [8.27, 4.11, 1.85], [3.32, 5.69, 2.8], [5.44, 10.22, 2.42]]}}, "density": {"method": "The volume that VASP's r²SCAN+rVV10 gave after the learned potential's quench.", "known_error": "It was 4% from the measured density (root mean square) in 45 oxide glasses and dense films.", "g_per_cm3": 7.79}, "thermal_conductivity": {"method": "Calculated by the harmonic theory of Allen and Feldman, in r²SCAN+rVV10 without spin, by our plane-wave PAW DFT code. That relaxed the cell's atoms again at its volume, to 0.003 eV/Å, and found its force constants by perturbation theory, at 500 eV and Γ. They were interpolated to 4×4×4 wavevectors, with the long-ranged forces of the Born charges. A mode's diffusivity sums its couplings to the others by the heat flux, and we gave that sum's delta function a Gaussian's standard deviation of 1.1 meV, which is four spacings of the lower half of the modes. The modes have Bose–Einstein statistics, and the structure is frozen at every temperature. Anharmonicity, the long free paths of sound waves, any electrons' heat and a film's interfaces are left out.", "known_error": "It usually reads low, and it failed its check on films. For about 55 bulk oxide glasses at room temperature, it gave a median 0.8 of the measured value, and 0.65 to 1.1 for eight in ten. About a quarter of those were measured as diffusivities, which we multiplied by our own heat capacities. For 19 oxide and nitride films the median was 0.8 too, but that range was 0.5 to 1.6, and it predicted the changes between one laboratory's films no better than assuming none. In–Zn and In–Ga–Zn oxides read 0.45 to 0.75, and no oxide of Hf or Zr could be checked. Other temperatures are nearly unchecked, and the cold values can be much lower still, as Si₃N₄'s was at 100 K.", "at_300_k_w_per_m_k": 0.895, "along_x_y_and_z_at_300_k_w_per_m_k": [0.899, 0.928, 0.858], "by_temperature_w_per_m_k": {"100 K": 0.424, "150 K": 0.599, "200 K": 0.731, "250 K": 0.827, "300 K": 0.895, "400 K": 0.98, "500 K": 1.03, "600 K": 1.06}}, "dielectric_response": {"method": "Perturbation theory in r²SCAN+rVV10 by our DFT code, on a shifted 2×2×2 mesh, with the ions' part from the harmonic modes at Γ. One soft mode can dominate that part in a cell.", "known_error": "These weren't themselves checked against measurements. In 356 oxide cells both constants were a median 2% above those of a method in VASP, whose static constant erred by about 25% against measured oxides. That one was 1.6 to 1.8 times too high for five of nine films with much La or Zr, and only 0.4 to 0.6 of the four highest measured constants, those of Nb₂O₅, SrTa₂O₆, LaLuO₃ and a bismuth borate.", "electronic_dielectric_constant": 4.55, "static_dielectric_constant": 22.6, "mean_born_charges_e": {"Hf": 5.06, "O": -2.55, "Zr": 5.17}}, "notes_on_the_results": {"remarks": ["2 of the 6 melts showed Bragg peaks at first, and ended amorphous only when cooled again, faster."]}, "run_times": ["r²SCAN+rVV10 relaxation, perturbation theory with a field and Allen–Feldman sums in our DFT code (102 atoms): 751 s on 16 vCPUs (AMD EPYC)."]}